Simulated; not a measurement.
{"formula": "Cu2TaS4", "space_group": "P-42m", "property": "optical response and colour of a metal", "method": {"name": "r²SCAN+rVV10", "program": "dft", "known_error": "In our tests on 21 metals, its reflectance near 633 nm missed the measured one by 4 percentage points in the median, but by 19 to 28 in copper, TiN and AuAl₂, and in an earlier test by 38 in VN."}, "notes": ["The spectrum is that of independent particles, without local fields or spin–orbit coupling. The free electrons' damping isn't calculated, but taken as 0.1 eV. The transitions between bands are smeared by 0.1 eV, and their lifetimes, which would smooth peaks and dips, are left out.", "A reflectance is a flat surface's at normal incidence, and the colour is that of its mirror reflection in daylight. They and ε are means over polarisations. The film is free-standing and has that mean ε, and the sunlight is AM1.5G. The sphere is far smaller than the wavelength, and a value for a range is a mean over photon energy.", "r²SCAN+rVV10 puts the filled d bands of Cu too high, so any transitions from them begin too low, in a true metal by some tenths of an eV. These are the figures of the magnetic order that is given, and can change much with that order. The plasma energy and colour can be far off if the moments are false. Local fields would change ε most for light polarised perpendicular to its layers.", "The lowest plasmon is taken as the first energy at which ε₁ rises through zero with an ε₂ under 2, or under 5 if that zero is sharp. The strongest peak of energy loss can lie far higher. Over 8 eV ε₁ often grazes zero, so the plasmon can be many eV wide, and another zero could have counted. Its energy hasn't been tested against measurement."], "caution": "The crystal's structure or ground state is in some doubt; see the notes after the results.", "structure": {"cell": {"a": 5.574, "c": 4.801}, "sites": [["Cu", "2e", 0.5, 0, 0], ["Ta", "1a", 0, 0, 0], ["S", "4n", 0.2484, 0.2484, 0.2487]], "relaxed_in": "r²SCAN+rVV10", "starting_structure": "a calculated one from the Alexandria database"}, "values": {"unscreened_plasma_energy_of_free_electrons_eV": 1.54, "least_unscreened_plasma_energy_over_polarisations_eV": 1.42, "polarisation_of_plasmon_and_onset": "across c", "lowest_plasmon_eV": 19.4, "interband_onset_eV": null, "reflectance_percent": {"450 nm": 26, "550 nm": 18, "633 nm": 18, "650 nm": 19}, "permittivity_at_633_nm": {"ε1": 5.7, "ε2": 2.0}, "interband_ε2": {"0.5 eV": 8.2, "0.75 eV": 4.6, "1 eV": 1.7, "1.25 eV": 1.2, "1.5 eV": 2.0, "2 eV": 1.8, "3 eV": 3.9, "5 eV": 6.8}, "colour_CIELAB": {"L*": 51, "a*": 3, "b*": -11, "C*": 12}, "sunlight_absorbed_by_an_opaque_piece_percent": 79, "daylight_through_a_10_nm_film_percent": 82, "width_of_hyperbolic_range_eV": 0.0, "absorption_of_a_small_sphere_in_water_um2_per_um3": {"400 to 700 nm": 3.3, "700 to 1350 nm": 4.2}, "mean_interband_ε2_from_800_to_2500_nm": 3.2}, "ground_state": {"method": "r²SCAN+rVV10", "program": "dft", "energy_above_hull_meV_per_atom": 108, "magnetic_order": "ferromagnetic", "kind_of_order_is_decided_in_this_method": false}, "notes_on_the_results": {"notes": ["The free electrons' plasma energy is 1.54 eV (1.6 across c and 1.4 along c). The plasmon is given for light polarised across c, where the crystal conducts best. That polarisation's ε₁ first rises through zero at 0.93 eV, but with an ε₂ of 3.2 that is too damped to count as a plasmon. With such a loss a zero counts only if its width is under a fifth of its energy, and this one's width is 0.56 eV. The lowest zero that is sharp, or has little loss, is the plasmon at 19.40 eV.", "Up to 8 eV, the mean ε₂ of the transitions between bands has local peaks of 2.3 at 1.4 eV and 8.5 at 4.6 eV. For light polarised across c, the ε₂ of the transitions between bands is already over 1 at 0.3 eV, the lowest energy that is looked at, so no onset is given. But it falls under 1 higher up. Counting only energies below 5 eV, it stays there longest from 2.35 eV, and that stretch ends at 2.70 eV. A clear window, in which it stays under 1 just above the plasmon, is looked for only where the plasmon lies under 5 eV.", "At 633 nm, depending on the polarisation, it reflects 21% across c and 13% along c, a contrast of 8 points.", "Between 0.5 and 5 eV, a small sphere of it in water absorbs with its most prominent peak at 0.87 eV, where its cross-section for each volume is 11 μm² per μm³ and ε is −0.71 + 4.3i for the polarisation that absorbs most. By 5 eV that cross-section has risen further, to 44. The sphere's plasmon needs ε₁ near −3.5 and a small ε₂.", "From 0.71 eV to 0.93 eV, ε₁ is negative for one polarisation and positive for another. But to count as hyperbolic it has to be larger in size than ε₂ in both, and no such range is 0.05 eV wide. Within that stretch it comes nearest at 0.74 eV, where ε is −2.3 + 7.1i across c and 0.64 + 1.8i along c.", "The remaining notes are on the crystal's structure and ground state.", "The magnetic order is undecided, since a rougher run with opposed spins, which are slight within the atomic spheres, ended near or below parallel spins and wasn't followed up. DFT often gives a metal weak moments that the real one lacks, so this one's may not be real."]}, "run_times": {"this_property": ["r²SCAN+rVV10 single point with independent-particle optics (7 atoms, 588 k-points, 294-point k-mesh for the optics, 86 bands, k·p interpolation between the k-points, spin-polarised): 23 s on 16 vCPUs (AMD EPYC)."]}}